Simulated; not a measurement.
{"material": "amorphous SiO₂/largely crystalline HfO₂ with an oxide layer of 50% Sr and 50% Ti", "family": "dipole layers between amorphous silica and largely crystalline hafnia", "design": {"dopant": "Sr", "codopant": "Ti", "share": 50}, "added_cations_1e14_per_cm2": {"Sr": 3.63, "Ti": 3.63}, "method": "Learned potentials made this structure. NEP89 quenched the two films, and PET-MAD relaxed them, and then, with every mass set to 25 u, melted the middle of the stack at 5000 K, held it at 3200 K for 4.5 ps, cooled it to 1400 K in 9 ps and then to 100 K, and relaxed it. r²SCAN at 500 eV (PAW, Γ point, dipole correction) then relaxed it for up to 12 steps, towards 0.12 eV/Å. Atoms tagged 0 stayed where the potentials put them, and those tagged 2 moved as one body. The undoped stacks' and crystalline oxides' values were calculated beforehand in the DFT code, with the same PAW files. A threshold shift is the vacuum step of a blank, which is the same stack with a layer of HfO₂, less this stack's.", "check_against_measurements": "This method missed its check: for six elements, differences between mean shifts were 0.32 V off, where 0.25 was allowed and predicting no change gives 0.44. That supports a large change's direction, and not its size. The other quantities are unchecked. Measured with Sr alone, in other stacks: the most negative of five caps of unknown dose (Kirsch et al., Applied Physics Letters, 2008), whose shifts were 0.25 to 0.6 V in size (Sivasubramani et al., VLSI Symposium 2007). Measured with Ti alone, in other stacks: about +0.25 V for 1 nm of its oxide (Maeng et al., Applied Physics Letters 96, 082905, 2010).", "limits": "There is no silicon channel, gate metal or fixed charge, and the layer was put at the interface by hand. The potentials have no explicit long-range electrostatics. PET-MAD's energies favour large dipoles more than r²SCAN's do, so it probably exaggerates differences between layers. The slab's free faces can set its gap. The melt's height is fixed by an assumed volume for each oxide, which the added thickness mostly repeats.", "note": "This is one small glass. Its step scatters from glass to glass by 0.6 to 1.2 V, depending on the layer, so only the mean of many is a prediction. A state's shares are as the DFT code divides it among the atoms, and another division would give other shares.", "zero_of_the_shifts": "The blank only adds HfO₂ to HfO₂, which should shift nothing, yet its vacuum step lies 0.26 ± 0.05 V from that of the stack with no layer, for an unknown cause. So the zero of these shifts is unsure by about that much, and those from the blank were mostly more negative than the measured ones.", "threshold_shift_of_all_cells_V": {"mean": -0.597, "standard_error": 0.075, "cells": 128, "mean_from_the_stack_with_no_layer": -0.332}, "r2SCAN": {"vacuum_step_hafnia_less_silica_eV": -1.332, "slab_gap_eV": 3.382, "highest_filled_state_shares": {"O": 0.95, "Si": 0.0, "Hf": 0.04, "Ti": 0.0, "Sr": 0.01}, "lowest_empty_state_shares": {"O": 0.25, "Si": 0.01, "Hf": 0.02, "Ti": 0.72, "Sr": 0.01}, "threshold_shift_V": -0.217, "largest_force_left_eV_per_angstrom": 0.052, "dopants": {"Sr": {"effective_coordination_number": 6.66, "oxygen_bond_angstrom": 2.617, "share_of_its_oxygens_on_Si": 0.3, "share_of_its_oxygens_on_Hf": 0.74}, "Ti": {"effective_coordination_number": 4.18, "oxygen_bond_angstrom": 1.86, "share_of_its_oxygens_on_Si": 0.31, "share_of_its_oxygens_on_Hf": 0.56}}, "Si_O_Si_bridges": 44, "oxygens_on_one_Si": 8, "O_O_bonds": 0}, "structure_from_the_learned_potentials": {"cell_angstrom": [10.5, 10.5, 29.0], "elements": "O O Si O O O O O O O Si O O O Si Si O O Si Si O O Si Si O O Si O Si Si O Si Si Si Si Si O Si Si O Si O Si O O O O O Si O O O O O O Si O O O O O O O Si O O Si O O O O O Hf O O Hf O O O O O Hf Hf Hf O Hf O O O O Hf O O O Hf O O Hf Hf O O O O O O O Hf O O O Hf Hf Hf O O O O O O O O Hf O O O Hf Hf Hf O Hf O Hf O O Hf O O O O Hf Hf Hf O O Ti Sr Ti O Sr O O O O O O Ti O O O O O Ti Sr Sr", "tags": "01011101001011010000100101111100011100000000010100001111011111011111100021121221221111222221221111221121121221112112212122112112122221121122122111111111111111111111", "positions_angstrom": [[8.918, 8.432, 8.384], [2.965, 0.785, 11.924], [9.775, 1.052, 7.15], [7.502, 10.037, 10.533], [0.691, 9.62, 9.756], [5.408, 0.824, 11.158], [4.837, 8.443, 7.982], [2.254, 7.745, 13.609], [6.283, 1.078, 8.598], [0.777, 1.049, 6.563], [7.871, 8.68, 11.422], [5.702, 6.305, 5.553], [0.155, 1.332, 11.26], [4.812, 6.732, 9.976], [7.134, 6.383, 6.426], [10.441, 1.823, 12.781], [3.78, 4.45, 5.298], [2.109, 9.531, 5.438], [1.842, 8.138, 6.279], [5.511, 2.351, 7.952], [8.012, 9.093, 12.988], [2.535, 3.349, 7.252], [4.111, 5.93, 5.949], [7.788, 3.957, 10.364], [6.579, 3.515, 7.729], [9.194, 1.009, 13.381], [0.64, 0.795, 9.819], [5.051, 5.725, 12.474], [2.794, 1.361, 13.443], [10.184, 8.288, 9.549], [4.159, 5.885, 7.573], [8.142, 3.76, 7.451], [2.794, 3.078, 8.821], [10.044, 4.73, 12.155], [1.41, 5.656, 10.141], [1.809, 6.363, 12.952], [8.94, 2.442, 6.851], [2.239, 0.499, 6.136], [9.228, 8.556, 6.793], [8.087, 7.658, 6.024], [5.133, 6.892, 8.416], [8.111, 5.044, 6.426], [3.501, 2.99, 5.988], [4.367, 2.756, 9.021], [4.866, 2.257, 6.478], [0.343, 4.618, 10.767], [2.849, 6.98, 5.63], [6.43, 4.834, 10.386], [3.508, 9.333, 8.311], [3.264, 0.193, 7.417], [6.653, 6.576, 7.968], [2.259, 8.384, 7.848], [9.331, 8.183, 10.92], [0.566, 6.887, 9.384], [0.159, 5.99, 12.993], [4.113, 10.293, 11.321], [0.204, 7.961, 6.336], [2.394, 4.563, 9.42], [7.473, 2.34, 10.593], [6.873, 7.406, 11.329], [4.502, 9.225, 12.447], [1.234, 1.569, 13.697], [8.663, 4.085, 8.962], [6.721, 0.931, 10.189], [3.625, 9.752, 9.871], [8.51, 4.645, 11.655], [5.823, 6.171, 11.121], [1.878, 1.805, 9.374], [10.234, 3.401, 13.039], [9.102, 10.183, 6.541], [2.8, 1.732, 5.205], [9.939, 0.973, 8.77], [10.276, 7.973, 23.368], [4.828, 8.045, 18.867], [4.47, 5.033, 15.569], [6.776, 2.725, 23.371], [1.516, 4.926, 20.13], [1.529, 4.019, 23.742], [3.276, 1.25, 21.981], [6.353, 7.096, 16.242], [10.274, 9.225, 21.785], [3.276, 2.724, 23.368], [4.833, 1.305, 18.256], [6.972, 9.024, 16.439], [0.29, 2.03, 19.138], [3.78, 8.846, 14.387], [8.526, 1.58, 23.795], [3.276, 6.501, 21.983], [6.777, 6.5, 21.982], [8.524, 9.268, 23.743], [8.526, 5.388, 22.27], [8.57, 10.11, 20.08], [10.277, 6.503, 21.979], [1.525, 1.578, 23.793], [10.393, 9.19, 19.644], [0.88, 6.999, 16.591], [1.875, 7.882, 19.577], [9.978, 3.754, 19.669], [3.276, 7.974, 23.37], [5.026, 1.578, 23.794], [1.553, 10.394, 20.132], [8.471, 5.196, 20.158], [10.275, 1.251, 21.982], [4.998, 10.475, 20.124], [6.025, 3.614, 14.056], [5.027, 6.828, 23.795], [4.694, 6.68, 17.233], [6.775, 9.224, 21.786], [10.275, 3.975, 21.788], [0.274, 9.917, 17.733], [6.732, 9.3, 19.58], [6.241, 3.918, 16.054], [6.777, 7.973, 23.37], [9.996, 7.412, 18.921], [5.607, 9.432, 15.069], [5.022, 4.019, 23.743], [8.522, 4.02, 23.745], [3.236, 0.026, 18.055], [6.776, 1.251, 21.983], [3.608, 7.852, 16.155], [8.528, 6.828, 23.795], [5.026, 0.138, 22.27], [4.987, 5.263, 20.209], [0.004, 4.698, 17.997], [3.276, 3.974, 21.785], [3.43, 4.126, 19.626], [6.738, 4.15, 19.644], [1.525, 0.138, 22.267], [2.981, 2.558, 18.382], [5.026, 5.388, 22.27], [5.025, 9.268, 23.743], [8.524, 0.139, 22.27], [6.776, 3.973, 21.787], [0.311, 9.591, 14.796], [3.324, 9.222, 19.627], [1.524, 9.269, 23.741], [5.196, 2.768, 19.577], [7.526, 8.162, 18.286], [3.276, 9.223, 21.785], [10.276, 2.724, 23.371], [1.172, 6.333, 18.506], [1.525, 5.389, 22.27], [1.525, 6.828, 23.795], [6.405, 10.461, 17.927], [9.055, 9.896, 14.263], [9.051, 1.866, 16.997], [0.144, 8.645, 16.314], [2.537, 5.114, 13.708], [1.935, 4.091, 15.919], [1.055, 1.875, 16.593], [5.536, 2.155, 16.586], [7.961, 0.172, 15.503], [6.166, 4.976, 17.872], [3.65, 2.714, 13.675], [8.89, 8.332, 15.86], [4.433, 4.511, 13.742], [3.34, 0.274, 14.506], [8.21, 2.902, 19.071], [8.149, 3.905, 16.122], [2.195, 6.377, 11.358], [3.083, 5.45, 18.057], [1.571, 1.228, 18.103], [8.505, 6.123, 17.272], [5.981, 1.082, 13.984]]}, "structure_after_r2SCAN": {"cell_angstrom": [10.5, 10.5, 29.0], "elements": "O O Si O O O O O O O Si O O O Si Si O O Si Si O O Si Si O O Si O Si Si O Si Si Si Si Si O Si Si O Si O Si O O O O O Si O O O O O O Si O O O O O O O Si O O Si O O O O O Hf O O Hf O O O O O Hf Hf Hf O Hf O O O O Hf O O O Hf O O Hf Hf O O O O O O O Hf O O O Hf Hf Hf O O O O O O O O Hf O O O Hf Hf Hf O Hf O Hf O O Hf O O O O Hf Hf Hf O O Ti Sr Ti O Sr O O O O O O Ti O O O O O Ti Sr Sr", "tags": "01011101001011010000100101111100011100000000010100001111011111011111100021121221221111222221221111221121121221112112212122112112122221121122122111111111111111111111", "positions_angstrom": [[8.918, 8.432, 8.384], [2.986, 0.708, 11.947], [9.775, 1.052, 7.15], [7.494, 9.992, 10.473], [0.706, 9.594, 9.708], [5.416, 0.782, 11.14], [4.837, 8.443, 7.982], [2.301, 7.565, 13.598], [6.283, 1.078, 8.598], [0.777, 1.049, 6.563], [7.863, 8.629, 11.347], [5.702, 6.305, 5.553], [0.18, 1.249, 11.25], [4.796, 6.7, 9.968], [7.134, 6.383, 6.426], [10.445, 1.725, 12.764], [3.78, 4.45, 5.298], [2.109, 9.531, 5.438], [1.842, 8.138, 6.279], [5.511, 2.351, 7.952], [7.939, 9.042, 12.912], [2.535, 3.349, 7.252], [4.111, 5.93, 5.949], [7.782, 3.922, 10.356], [6.579, 3.515, 7.729], [9.215, 0.889, 13.368], [0.658, 0.767, 9.792], [5.089, 5.691, 12.458], [2.792, 1.199, 13.489], [10.192, 8.269, 9.526], [4.159, 5.885, 7.573], [8.142, 3.76, 7.451], [2.794, 3.078, 8.821], [10.036, 4.651, 12.13], [1.371, 5.629, 10.099], [1.824, 6.222, 12.896], [8.94, 2.442, 6.851], [2.239, 0.499, 6.136], [9.228, 8.556, 6.793], [8.087, 7.658, 6.024], [5.133, 6.892, 8.416], [8.111, 5.044, 6.426], [3.501, 2.99, 5.988], [4.367, 2.756, 9.021], [4.866, 2.257, 6.478], [0.323, 4.574, 10.733], [2.849, 6.98, 5.63], [6.41, 4.776, 10.356], [3.508, 9.333, 8.311], [3.264, 0.193, 7.417], [6.653, 6.576, 7.968], [2.259, 8.384, 7.848], [9.356, 8.176, 10.909], [0.534, 6.851, 9.33], [0.17, 5.885, 12.99], [4.129, 10.241, 11.311], [0.204, 7.961, 6.336], [2.383, 4.553, 9.404], [7.492, 2.3, 10.586], [6.903, 7.338, 11.229], [4.55, 9.154, 12.402], [1.231, 1.483, 13.692], [8.663, 4.085, 8.962], [6.73, 0.904, 10.171], [3.61, 9.739, 9.865], [8.496, 4.61, 11.65], [5.824, 6.122, 11.086], [1.889, 1.794, 9.367], [10.214, 3.301, 12.988], [9.102, 10.183, 6.541], [2.8, 1.732, 5.205], [9.939, 0.973, 8.77], [10.305, 7.626, 23.132], [4.885, 7.713, 18.725], [4.535, 4.813, 15.402], [6.804, 2.378, 23.134], [1.542, 4.611, 19.882], [1.558, 3.671, 23.506], [3.305, 0.903, 21.745], [6.395, 6.806, 16.01], [10.303, 8.877, 21.548], [3.305, 2.377, 23.132], [4.871, 0.97, 18.029], [7.041, 8.711, 16.255], [0.338, 1.739, 18.932], [3.824, 8.665, 14.335], [8.555, 1.232, 23.559], [3.305, 6.154, 21.747], [6.806, 6.153, 21.746], [8.553, 8.921, 23.506], [8.555, 5.04, 22.034], [8.609, 9.759, 19.85], [10.306, 6.155, 21.743], [1.554, 1.23, 23.557], [10.428, 8.852, 19.406], [0.988, 6.688, 16.313], [1.891, 7.551, 19.35], [10.037, 3.466, 19.436], [3.305, 7.627, 23.134], [5.054, 1.231, 23.558], [1.582, 10.069, 19.897], [8.513, 4.887, 19.923], [10.304, 0.904, 21.746], [5.011, 10.161, 19.897], [6.024, 3.386, 13.824], [5.055, 6.481, 23.558], [4.774, 6.378, 17.072], [6.804, 8.876, 21.55], [10.304, 3.628, 21.552], [0.316, 9.628, 17.529], [6.749, 8.956, 19.364], [6.284, 3.614, 15.831], [6.806, 7.626, 23.133], [10.059, 7.127, 18.539], [5.656, 9.229, 14.953], [5.051, 3.671, 23.507], [8.551, 3.673, 23.508], [3.273, -0.313, 17.83], [6.805, 0.904, 21.746], [3.696, 7.625, 16.076], [8.557, 6.48, 23.559], [5.055, -0.21, 22.033], [5.02, 4.925, 19.968], [0.048, 4.391, 17.74], [3.304, 3.627, 21.548], [3.468, 3.789, 19.392], [6.789, 3.826, 19.41], [1.554, -0.209, 22.031], [3.036, 2.219, 18.163], [5.054, 5.041, 22.034], [5.054, 8.921, 23.507], [8.553, -0.208, 22.033], [6.804, 3.626, 21.55], [0.368, 9.343, 14.655], [3.35, 8.891, 19.404], [1.553, 8.921, 23.504], [5.254, 2.445, 19.323], [7.555, 7.812, 18.085], [3.305, 8.875, 21.549], [10.305, 2.377, 23.134], [1.242, 6.01, 18.225], [1.554, 5.041, 22.034], [1.554, 6.48, 23.558], [6.439, 10.125, 17.729], [9.133, 9.703, 14.152], [9.125, 1.59, 16.811], [0.196, 8.321, 16.142], [2.553, 4.91, 13.516], [1.975, 3.717, 15.654], [1.084, 1.554, 16.41], [5.618, 1.848, 16.38], [8.049, -0.107, 15.418], [6.247, 4.679, 17.638], [3.61, 2.547, 13.811], [8.954, 8.025, 15.654], [4.465, 4.348, 13.614], [3.27, 0.048, 14.511], [8.264, 2.596, 18.845], [8.182, 3.582, 15.864], [2.149, 6.364, 11.303], [3.147, 5.119, 17.827], [1.612, 0.897, 17.909], [8.554, 5.802, 16.997], [6.132, 0.804, 13.831]]}, "run_times": ["melt and quench of 2 cells with the learned potential PET-MAD, 64 runs (164 atoms): 2,207 to 5,026 s each on 4 vCPUs (AMD EPYC, Intel Xeon).", "r²SCAN relaxation, 128 runs (164 atoms): 118 to 1,129 s each on 16 vCPUs (AMD EPYC, Intel Xeon).", "HSE06 single point, 4 runs (164 atoms): 443 to 894 s each on 16 vCPUs (AMD EPYC, Intel Xeon)."]}